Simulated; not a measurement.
{"material": "amorphous Hf₀.₉P₀.₁O₂.₀₅ on 4H-SiC", "family": "amorphous insulators on GaN and silicon carbide", "design": {"channel": "4H-SiC", "host": "Hf", "guest": "P", "share": 0.1, "nitrogen": 0}, "what": "one cell of amorphous Hf₀.₉P₀.₁O₂.₀₅", "formula": "Hf32O74P4", "method": "Quenched from the melt with the learned potential PET-MAD, which also gave the vibrations, and relaxed with its cell in r²SCAN (our DFT code). The gap with vibrations is from one snapshot, so its difference from the gap at rest is noisy. A gap is at Γ. It passes over one filled level for every 20 anions, and up to as many empty ones that are spread over fewer than ten atoms. The optical permittivity is from r²SCAN in VASP.", "check_against_measurements": {"summary": "Barriers for holes were compared with 18 photoemission values from three groups, mostly of simple oxides on GaN. A change of insulator within one group's values was 0.63 eV off, against 1.03 eV for predicting no change, but among the metal oxides alone it was hardly better than predicting no change. Barriers for electrons failed the same check (1.6 eV off, no better than no change), and oxynitrides, the interface's own dipole and the other properties are unchecked.", "properties": {"barrier for holes": {"bar": "missed, with an error in a change of 0.63 eV, where 0.5 was allowed and predicting no change gives 1.03", "least_change_taken_as_resolved": "0.65 eV"}}, "failed": {"barrier for electrons": "an error in a change of 1.63 eV, against a bar of 0.50 and 1.60 for predicting no change"}}, "known_limit": "Against 12 measured cases on GaN and SiC, ten of this method's conduction edges were within about 0.8 eV, as often high as low. MgO's was about 3 eV too low, and that of an oxide of Al and Ti 1.5 eV too high. So a change in the barrier for electrons between insulators was no better than predicting none.", "caveats": ["By our own rule, a cell is partly crystallised if its cations' strongest Bragg peak is over half a perfect crystal's. Glassy ones have 0.15 to 0.4 of it, and some lie between.", "The hybrid's gaps of these glasses can miss those of real films by about 2 eV either way. Silica's is 9.9 eV against a measured 8.9 (Afanas'ev and Stesmans, 2000), and MgO's barriers on GaN are 2.3 eV for holes and 0.1 for electrons, against a measured 1.2 and 2.8 (Supardan and colleagues, 2019)."], "quench_ps": 13.8, "partly_crystallised": false, "density_g_cm3": 7.996, "optical_permittivity_zz": 3.788, "gap_ev": {"r2scan": 4.644, "hse06": 5.748, "dielectric_dependent_pbe0": 6.654, "dielectric_dependent_pbe0_with_vibrations": 6.31}, "cations": {"Hf": {"anions_around": 6.312, "median_bond_angstrom": 2.102}, "P": {"anions_around": 4.0, "median_bond_angstrom": 1.53}}, "largest_force_left_ev_angstrom": 0.026, "structure_from_learned_potential": {"lattice_angstrom": [[11.39, 0.0, 0.0], [0.0, 11.39, 0.0], [0.0, 0.0, 11.39]], "sites_fractional": [["Hf", 0.4152, 0.626, 0.1091], ["O", 0.4972, 0.754, 0.9953], ["O", 0.3581, 0.9968, 0.311], ["Hf", 0.6769, 0.5475, 0.2967], ["O", 0.2438, 0.2639, 0.0856], ["O", 0.9269, 0.9971, 0.566], ["O", 0.4057, 0.284, 0.8834], ["P", 0.9751, 0.6658, 0.6852], ["O", 0.6002, 0.6121, 0.6685], ["O", 0.9846, 0.0904, 0.3753], ["O", 0.1527, 0.6244, 0.4188], ["O", 0.7408, 0.2376, 0.2845], ["O", 0.2992, 0.0602, 0.0374], ["O", 0.2406, 0.8642, 0.882], ["O", 0.6556, 0.6493, 0.4493], ["Hf", 0.1714, 0.6638, 0.2531], ["O", 0.0302, 0.5548, 0.7372], ["O", 0.9654, 0.2808, 0.6306], ["Hf", 0.0528, 0.1148, 0.6445], ["Hf", 0.7809, 0.4709, 0.9018], ["O", 0.7227, 0.8296, 0.5561], ["Hf", 0.243, 0.2078, 0.9126], ["Hf", 0.6358, 0.8284, 0.1292], ["O", 0.1945, 0.4111, 0.6523], ["P", 0.9078, 0.9971, 0.4287], ["O", 0.6911, 0.9243, 0.9917], ["O", 0.212, 0.1563, 0.2732], ["O", 0.4645, 0.4519, 0.1592], ["O", 0.5797, 0.8374, 0.3135], ["Hf", 0.0596, 0.3815, 0.7706], ["Hf", 0.3794, 0.1346, 0.1928], ["O", 0.2351, 0.4153, 0.2574], ["O", 0.2163, 0.8314, 0.3701], ["O", 0.0884, 0.9764, 0.7585], ["Hf", 0.8066, 0.2715, 0.6982], ["Hf", 0.8181, 0.2854, 0.1412], ["O", 0.0803, 0.1346, 0.9673], ["P", 0.3036, 0.4793, 0.6195], ["O", 0.5963, 0.6507, 0.1749], ["O", 0.736, 0.909, 0.7729], ["O", 0.926, 0.93, 0.9647], ["Hf", 0.5356, 0.6334, 0.8403], ["Hf", 0.5514, 0.7727, 0.5958], ["O", 0.6005, 0.4307, 0.8488], ["O", 0.8658, 0.1055, 0.7532], ["Hf", 0.676, 0.294, 0.4346], ["Hf", 0.7484, 0.8107, 0.3815], ["Hf", 0.3894, 0.415, 0.3265], ["P", 0.2165, 0.936, 0.77], ["O", 0.697, 0.3783, 0.0347], ["Hf", 0.0882, 0.152, 0.1435], ["O", 0.8162, 0.753, 0.0688], ["O", 0.3667, 0.6368, 0.2904], ["Hf", 0.3722, 0.9014, 0.0023], ["Hf", 0.1764, 0.01, 0.3601], ["Hf", 0.6009, 0.0776, 0.9791], ["O", 0.1638, 0.068, 0.5247], ["Hf", 0.1519, 0.4258, 0.1063], ["O", 0.5134, 0.2037, 0.0764], ["O", 0.5594, 0.9648, 0.608], ["O", 0.8782, 0.6352, 0.596], ["O", 0.5102, 0.9736, 0.1161], ["O", 0.3349, 0.7999, 0.1488], ["O", 0.0013, 0.311, 0.1408], ["O", 0.0514, 0.5362, 0.2089], ["O", 0.2854, 0.6117, 0.6299], ["O", 0.7816, 0.4293, 0.4466], ["O", 0.4807, 0.9858, 0.8853], ["O", 0.2397, 0.5846, 0.0938], ["O", 0.9146, 0.1021, 0.1242], ["O", 0.4342, 0.2484, 0.3111], ["O", 0.4075, 0.7758, 0.4939], ["Hf", 0.516, 0.3736, 0.0072], ["O", 0.2623, 0.8761, 0.6601], ["O", 0.8043, 0.4646, 0.2046], ["O", 0.9119, 0.532, 0.9927], ["O", 0.8105, 0.4541, 0.7262], ["O", 0.7708, 0.9027, 0.2207], ["O", 0.0889, 0.978, 0.2006], ["O", 0.0649, 0.743, 0.6234], ["O", 0.2901, 0.0534, 0.7838], ["O", 0.7558, 0.1664, 0.9972], ["O", 0.5709, 0.4262, 0.3743], ["O", 0.0274, 0.7533, 0.1764], ["O", 0.6425, 0.3647, 0.6153], ["O", 0.1525, 0.379, 0.9193], ["O", 0.3482, 0.4428, 0.4988], ["O", 0.8133, 0.6707, 0.2958], ["Hf", 0.7328, 0.5345, 0.5819], ["Hf", 0.7437, 0.9957, 0.6258], ["O", 0.8971, 0.3095, 0.8642], ["O", 0.9357, 0.8739, 0.3794], ["O", 0.1367, 0.2167, 0.7626], ["O", 0.4389, 0.5356, 0.9546], ["Hf", 0.4659, 0.0551, 0.7208], ["O", 0.4313, 0.1997, 0.6362], ["Hf", 0.2166, 0.7374, 0.532], ["Hf", 0.4024, 0.823, 0.3217], ["Hf", 0.9058, 0.6108, 0.1499], ["Hf", 0.9323, 0.9029, 0.1451], ["O", 0.7723, 0.0036, 0.4245], ["O", 0.4027, 0.4596, 0.7101], ["O", 0.5991, 0.1599, 0.7971], ["O", 0.7063, 0.6443, 0.8873], ["Hf", 0.9095, 0.105, 0.9305], ["O", 0.482, 0.7745, 0.7533], ["O", 0.7326, 0.1726, 0.5661], ["Hf", 0.8043, 0.8082, 0.8935], ["Hf", 0.5092, 0.3215, 0.7291], ["O", 0.9239, 0.7354, 0.788]]}, "structure_after_r2scan": {"lattice_angstrom": [[11.087, -0.067, -0.259], [-0.067, 11.37, -0.005], [-0.259, -0.005, 11.571]], "sites_fractional": [["Hf", 0.4231, 0.62, 0.1126], ["O", 0.4859, 0.7668, 0.0282], ["O", 0.3835, 0.9954, 0.3286], ["Hf", 0.6971, 0.5374, 0.2965], ["O", 0.2391, 0.2766, 0.069], ["O", 0.9194, 0.0016, 0.5802], ["O", 0.4009, 0.2977, 0.8824], ["P", 0.9801, 0.6798, 0.685], ["O", 0.6018, 0.6076, 0.6501], ["O", 0.9984, 0.0909, 0.4078], ["O", 0.161, 0.6316, 0.413], ["O", 0.7316, 0.2393, 0.2782], ["O", 0.2866, 0.0519, 0.0857], ["O", 0.2151, 0.8794, 0.9019], ["O", 0.6883, 0.642, 0.4395], ["Hf", 0.1797, 0.6729, 0.2448], ["O", 0.0436, 0.5728, 0.7379], ["O", 0.9488, 0.2701, 0.6162], ["Hf", 0.0644, 0.1201, 0.6218], ["Hf", 0.7873, 0.4617, 0.8957], ["O", 0.7108, 0.8348, 0.5429], ["Hf", 0.2279, 0.2387, 0.8979], ["Hf", 0.6439, 0.8171, 0.1237], ["O", 0.187, 0.4185, 0.643], ["P", 0.9111, 0.995, 0.4437], ["O", 0.6826, 0.9187, 0.9833], ["O", 0.237, 0.1628, 0.2747], ["O", 0.4669, 0.4425, 0.1595], ["O", 0.589, 0.8265, 0.3004], ["Hf", 0.0389, 0.3936, 0.748], ["Hf", 0.4085, 0.1267, 0.209], ["O", 0.238, 0.4092, 0.2463], ["O", 0.2229, 0.8404, 0.3745], ["O", 0.081, 0.9862, 0.7463], ["Hf", 0.7923, 0.2637, 0.6863], ["Hf", 0.8228, 0.282, 0.1444], ["O", 0.0825, 0.1367, 0.9559], ["P", 0.3014, 0.4843, 0.6156], ["O", 0.6116, 0.6367, 0.1698], ["O", 0.7008, 0.8746, 0.7515], ["O", 0.916, 0.9333, 0.9517], ["Hf", 0.5309, 0.5953, 0.8143], ["Hf", 0.5553, 0.7808, 0.6208], ["O", 0.6061, 0.4153, 0.8425], ["O", 0.8209, 0.0969, 0.7569], ["Hf", 0.6473, 0.2826, 0.4189], ["Hf", 0.761, 0.8045, 0.3799], ["Hf", 0.3898, 0.4266, 0.3286], ["P", 0.2074, 0.9544, 0.7922], ["O", 0.7058, 0.3795, 0.0332], ["Hf", 0.1128, 0.1484, 0.1321], ["O", 0.8117, 0.7497, 0.0569], ["O", 0.3792, 0.623, 0.2936], ["Hf", 0.3592, 0.9035, 0.0253], ["Hf", 0.1945, 0.0194, 0.364], ["Hf", 0.5919, 0.0728, 0.9798], ["O", 0.1944, 0.0665, 0.5304], ["Hf", 0.1433, 0.4303, 0.0963], ["O", 0.5117, 0.2041, 0.0776], ["O", 0.5397, 0.9686, 0.6135], ["O", 0.8812, 0.6414, 0.595], ["O", 0.513, 0.9825, 0.124], ["O", 0.3205, 0.7955, 0.1703], ["O", 0.0096, 0.3052, 0.1378], ["O", 0.0584, 0.5423, 0.2069], ["O", 0.2877, 0.6168, 0.626], ["O", 0.7772, 0.4139, 0.446], ["O", 0.4576, 0.9778, 0.8965], ["O", 0.242, 0.5871, 0.09], ["O", 0.9271, 0.0996, 0.1125], ["O", 0.473, 0.2491, 0.3333], ["O", 0.4132, 0.7758, 0.5022], ["Hf", 0.5201, 0.3714, 0.0102], ["O", 0.2877, 0.9062, 0.6974], ["O", 0.8231, 0.4585, 0.2039], ["O", 0.9231, 0.5227, 0.9921], ["O", 0.8333, 0.4479, 0.7184], ["O", 0.7874, 0.8997, 0.2181], ["O", 0.0887, 0.9865, 0.2161], ["O", 0.0713, 0.7583, 0.6242], ["O", 0.2724, 0.0756, 0.82], ["O", 0.7507, 0.1644, 0.0019], ["O", 0.5702, 0.4446, 0.379], ["O", 0.0338, 0.7603, 0.1656], ["O", 0.6339, 0.3592, 0.6172], ["O", 0.1328, 0.3944, 0.9022], ["O", 0.3467, 0.4437, 0.5001], ["O", 0.828, 0.6715, 0.2854], ["Hf", 0.7372, 0.5268, 0.5713], ["Hf", 0.728, 0.9961, 0.6217], ["O", 0.8883, 0.2975, 0.8556], ["O", 0.9454, 0.8713, 0.4055], ["O", 0.1257, 0.2314, 0.7454], ["O", 0.4527, 0.5367, 0.9586], ["Hf", 0.4357, 0.0412, 0.7274], ["O", 0.3998, 0.1895, 0.6474], ["Hf", 0.2162, 0.743, 0.5263], ["Hf", 0.4139, 0.8196, 0.3326], ["Hf", 0.9094, 0.6132, 0.1425], ["Hf", 0.936, 0.9105, 0.1308], ["O", 0.7748, 0.0041, 0.419], ["O", 0.4046, 0.4627, 0.7111], ["O", 0.5755, 0.1515, 0.8053], ["O", 0.7061, 0.6295, 0.8746], ["Hf", 0.9028, 0.1131, 0.9237], ["O", 0.4808, 0.7517, 0.7692], ["O", 0.7039, 0.1649, 0.5564], ["Hf", 0.793, 0.8055, 0.8829], ["Hf", 0.5005, 0.3057, 0.7283], ["O", 0.9257, 0.7481, 0.7834]]}, "run_times": ["r²SCAN and HSE06 on the channel's crystal in our DFT code (8 atoms): 8 s on 16 vCPUs (Intel Xeon).", "melt, quench and vibrations of the glass with PET-MAD, 6 runs (110 atoms): 2,249 to 2,726 s each on 4 vCPUs (AMD EPYC).", "r²SCAN relaxation of the glass in our DFT code, 6 runs (110 atoms): 255 to 842 s each on 16 vCPUs (AMD EPYC).", "levels of the glass in our DFT code, once with HSE06 and twice with dielectric-dependent PBE0, 6 runs (110 atoms): 584 to 987 s each on 16 vCPUs (AMD EPYC, Intel Xeon).", "melt and quench of the insulator on the channel with PET-MAD, 10 runs (290 atoms): 772 to 2,811 s each on 16 vCPUs (AMD EPYC, Intel Xeon).", "r²SCAN relaxation of the stack in our DFT code, 10 runs (386 atoms): 265 to 628 s each on 16 vCPUs (AMD EPYC, Intel Xeon)."]}